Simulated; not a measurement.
{"formula": "MgNi3N", "space_group": "Pm-3m", "property": "Bader charges", "method": {"name": "r²SCAN, with Bader's analysis of the density", "program": "our DFT code", "known_error": "In our tests on over 100 crystals, our DFT code's and VASP's mean charges of an element differed by 0.01 e in the median, and by about 0.3 e at most, in perchlorates, where our DFT code's match a calculation with all the electrons."}, "notes": ["A Bader charge is not an oxidation state: in a salt it's usually smaller, and in an alloy it also counts how the atoms share the space.", "Our own script averages the atoms' charges, and gives any maximum of the density on a bond between two like atoms of a non-metal or metalloid to those atoms.", "Electrons between the atoms, as in an electride, count as an atom's unless the density has a maximum there."], "structure": {"cell": {"a": 3.777}, "sites": [["Mg", "1a", 0, 0, 0], ["Ni", "3c", 0, 0.5, 0.5], ["N", "1b", 0.5, 0.5, 0.5]], "relaxed_in": "r²SCAN", "starting_structure": "a calculated one from the Alexandria database"}, "values": {"mean_charges_e": {"Mg": 1.59, "Ni": -0.1, "N": -1.27}, "mean_basin_volumes_Å3": {"Mg": 5.3, "Ni": 13.5, "N": 8.0}}, "ground_state": {"method": "r²SCAN", "program": "our DFT code", "energy_above_hull_meV_per_atom": 107, "magnetic_order": "none"}, "run_times": {"this_property": ["Our DFT code, r²SCAN single point with Bader charges (5 atoms, 1,458 k-points): 16 s on 4 vCPUs (Intel Xeon)."]}}